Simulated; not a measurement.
{"material": "an amorphous solid of 20.0% Na₂O, 80.0% SiO₂ by moles", "nominal_atomic_percent": {"Na": 13.33, "O": 60.0, "Si": 26.67}, "how_its_cells_were_made": "The learned potential PET-MAD-S 1.6 cooled 6 melts of about 100 atoms (starting temperature 3900 to 4400 K) at 85 to 96 K/ps, with its pressure corrected to DFT's, to 45% of their starting temperature, and then to 300 K in a few ps. VASP, in r²SCAN+rVV10 without spin, then relaxed each glass's atoms and volume at 0 K. Springs kept the hot anions from pairing. So fast a quench leaves more disorder than a real glass has, and the composition may really crystallise or unmix.", "cell": "Number 1 of 6. One cell's values scatter about the glass's.", "atoms_in_the_cell": {"Na": 14, "O": 61, "Si": 27}, "structure": {"method": "A learned potential's quench, last relaxed in r²SCAN+rVV10 by our DFT code.", "cubic_cell_side_angstrom": 11.194, "positions_angstrom": {"Na": [[4.95, 4.18, 1.2], [0.48, 9.66, 5.73], [4.74, 3.78, 8.43], [1.98, 4.6, 1.88], [0.15, 5.36, 4.78], [2.92, 9.34, 8.31], [2.45, 2.15, 11.01], [0.82, 10.41, 10.63], [7.58, 7.56, 3.71], [10.66, 0.8, 7.83], [6.68, 10.04, 1.12], [2.67, 6.3, 7.18], [10.88, 5.59, 11.05], [9.23, 5.05, 2.47]], "O": [[4.78, 4.33, 4.17], [5.76, 1.08, 1.16], [6.8, 0.92, 7.59], [1.46, 1.27, 4.12], [2.94, 6.34, 4.69], [10.94, 3.21, 8.23], [0.07, 6.11, 2.48], [3.56, 4.07, 10.62], [0.55, 3.6, 0.43], [5.41, 1.86, 3.6], [5.51, 6.31, 0.44], [4.0, 6.33, 9.46], [8.99, 5.93, 4.64], [0.73, 1.06, 1.41], [3.53, 2.43, 5.36], [8.48, 3.62, 9.15], [2.12, 6.23, 0.17], [4.73, 5.43, 6.9], [8.75, 2.53, 6.81], [7.73, 0.74, 5.16], [6.49, 5.18, 9.59], [9.54, 1.94, 0.54], [3.59, 8.74, 3.88], [10.63, 11.03, 3.38], [4.15, 1.06, 7.64], [5.44, 1.45, 9.77], [1.12, 8.34, 1.4], [5.61, 6.76, 4.83], [2.31, 8.4, 6.28], [1.73, 0.94, 6.69], [5.41, 10.15, 8.67], [8.08, 10.3, 3.12], [7.3, 6.24, 6.76], [1.28, 4.58, 6.49], [2.37, 2.86, 8.3], [3.52, 2.45, 1.83], [2.19, 0.38, 9.31], [4.32, 6.18, 2.56], [8.64, 5.16, 0.19], [10.73, 2.57, 2.8], [9.51, 7.62, 6.66], [3.39, 10.99, 5.1], [10.19, 0.18, 9.81], [4.04, 11.04, 2.57], [7.65, 0.53, 10.75], [3.72, 8.19, 0.91], [1.95, 8.58, 10.1], [5.77, 10.25, 4.41], [7.79, 9.13, 8.04], [5.47, 8.04, 7.14], [7.87, 9.23, 5.45], [6.19, 2.8, 5.88], [10.03, 8.54, 2.7], [9.45, 10.49, 0.99], [6.09, 8.24, 2.18], [9.93, 10.25, 6.79], [1.02, 8.06, 4.04], [1.58, 5.15, 9.06], [6.87, 3.16, 11.17], [9.55, 5.06, 7.11], [6.16, 7.86, 9.66]], "Si": [[5.75, 6.54, 6.47], [4.95, 7.37, 1.58], [9.28, 0.48, 11.02], [2.48, 7.93, 4.79], [4.23, 10.21, 3.95], [4.57, 1.37, 2.27], [8.86, 9.12, 6.8], [4.98, 2.86, 4.79], [5.53, 6.42, 10.04], [5.46, 0.55, 8.42], [2.55, 1.14, 5.3], [7.38, 1.77, 6.35], [0.33, 1.14, 3.01], [8.82, 6.2, 6.19], [0.27, 7.67, 2.62], [6.48, 1.61, 11.01], [6.26, 8.78, 8.33], [7.35, 10.47, 4.58], [9.41, 3.64, 7.83], [2.24, 7.89, 0.28], [4.41, 5.9, 4.15], [2.81, 5.36, 10.14], [2.57, 1.27, 8.09], [10.96, 2.44, 1.12], [7.72, 4.37, 10.39], [9.58, 10.09, 2.53], [1.2, 3.98, 7.93]]}}, "density": {"method": "The volume that VASP's r²SCAN+rVV10 gave after the learned potential's quench.", "known_error": "It was 4% from the measured density (root mean square) in 45 oxide glasses and dense films.", "g_per_cm3": 2.43}, "thermal_conductivity": {"method": "Calculated by the harmonic theory of Allen and Feldman, in r²SCAN+rVV10 without spin, by our plane-wave PAW DFT code. That relaxed the cell's atoms again at its volume, to 0.003 eV/Å, and found its force constants by perturbation theory, at 500 eV and Γ. They were interpolated to 4×4×4 wavevectors, with the long-ranged forces of the Born charges. A mode's diffusivity sums its couplings to the others by the heat flux, and we gave that sum's delta function a Gaussian's standard deviation of 1.3 meV, which is four spacings of the lower half of the modes. The modes have Bose–Einstein statistics, and the structure is frozen at every temperature. Anharmonicity, the long free paths of sound waves, any electrons' heat and a film's interfaces are left out.", "known_error": "It usually reads low, and it failed its check on films. For about 55 bulk oxide glasses at room temperature, it gave a median 0.8 of the measured value, and 0.65 to 1.1 for eight in ten. About a quarter of those were measured as diffusivities, which we multiplied by our own heat capacities. For 19 oxide and nitride films the median was 0.8 too, but that range was 0.5 to 1.6, and it predicted the changes between one laboratory's films no better than assuming none. In–Zn and In–Ga–Zn oxides read 0.45 to 0.75, and no oxide of Hf or Zr could be checked. Other temperatures are nearly unchecked, and the cold values can be much lower still, as Si₃N₄'s was at 100 K.", "at_300_k_w_per_m_k": 0.867, "along_x_y_and_z_at_300_k_w_per_m_k": [0.895, 0.861, 0.843], "by_temperature_w_per_m_k": {"100 K": 0.453, "150 K": 0.619, "200 K": 0.731, "250 K": 0.809, "300 K": 0.867, "400 K": 0.944, "500 K": 0.993, "600 K": 1.02}}, "dielectric_response": {"method": "Perturbation theory in r²SCAN+rVV10 by our DFT code, on a shifted 2×2×2 mesh, with the ions' part from the harmonic modes at Γ. One soft mode can dominate that part in a cell.", "known_error": "These weren't themselves checked against measurements. In 356 oxide cells both constants were a median 2% above those of a method in VASP, whose static constant erred by about 25% against measured oxides. That one was 1.6 to 1.8 times too high for five of nine films with much La or Zr, and only 0.4 to 0.6 of the four highest measured constants, those of Nb₂O₅, SrTa₂O₆, LaLuO₃ and a bismuth borate.", "electronic_dielectric_constant": 2.26, "static_dielectric_constant": 6.28, "mean_born_charges_e": {"Na": 1.08, "O": -1.61, "Si": 3.08}}, "run_times": ["r²SCAN+rVV10 relaxation, perturbation theory with a field and Allen–Feldman sums in our DFT code (102 atoms): 403 s on 16 vCPUs (AMD EPYC)."]}